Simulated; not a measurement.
{"formula": "Cu3PS4", "space_group": "I-42m", "property": "piezoelectric response", "method": {"name": "r²SCAN, from the Berry phases and stresses of strained cells, the Born charges and the vibrations at Γ, at 0 K", "program": "dft", "known_error": "In our tests of r²SCAN on three crystals like wurtzite, d₃₃ was 2 to 20% from the measured one, and a soft crystal's coefficients, or those whose electrons' and atoms' parts largely cancel, can be much further off."}, "notes": ["The coefficients are the independent ones of one domain, in Voigt's notation, with x along a and y in the plane of a and b. e is for a held strain, and d for a free crystal.", "The remaining notes are on the crystal's structure and ground state.", "r²SCAN puts Cu's and Ag's filled d levels too high, so such a compound's gap is typically 0.6 to 1.1 eV too narrow, and can close."], "caution": "Some of these results are doubtful; see the notes after them.", "values": {"largest_longitudinal_e_C_per_m2": 0.17, "largest_longitudinal_d_pC_per_N": 1.7, "largest_shear_d_pC_per_N": 3.1, "size_of_hydrostatic_d_pC_per_N": 0.0, "largest_longitudinal_g_mV_m_per_N": 17.6, "largest_thickness_coupling_k2_percent": 0.2, "largest_shear_thickness_coupling_k2_percent": 0.5, "largest_clamped_film_e31f_C_per_m2": 0.16, "largest_harvesting_figure_GPa": 0.3, "e_C_per_m2": {"e14": -0.16, "e36": -0.12}, "d_pC_per_N": {"d14": -3.1, "d36": -2.4}, "elastic_constants_GPa": {"C11": 122, "C12": 70.3, "C13": 74.5, "C33": 119, "C44": 51.5, "C66": 49.3}}, "structure": {"cell": {"a": 5.188, "c": 10.201}, "sites": [["Cu", "2a", 0, 0, 0], ["Cu", "4d", 0, 0.5, 0.25], ["P", "2b", 0, 0, 0.5], ["S", "8i", 0.232, 0.232, 0.3805]], "relaxed_in": "r²SCAN", "starting_structure": "a calculated one from the Open Quantum Materials Database"}, "ground_state": {"method": "r²SCAN", "program": "dft", "energy_above_hull_meV_per_atom": 6, "magnetic_order": "none"}, "notes_on_the_results": {"notes": ["The longitudinal e is largest in size along (x, y, z) = (0.58, 0.58, 0.58), at −0.17 C/m². Of that, +0.58 comes from the electrons with the atoms held, and −0.75 from the atoms' shifts.", "A plate's most nearly longitudinal thickness vibration has a coupling k² of up to 0.2%, with the plate's normal along (x, y, z) = (0.58, 0.58, 0.57). Along it, the static permittivity with the cell held is 10.7, and the stiffness against stretching is 157 GPa. A shear thickness vibration's k² is up to 0.5%, with the normal along the lattice's [110]. Its motion is along (x, y, z) = (0.00, 0.00, 1.00), with an e of 0.16 C/m² in size and a stiffness at zero field of 51.5 GPa. The static permittivity along that normal is 10.8.", "In a film that its substrate holds in the plane, the transverse coefficient e₃₁,f, which is the charge on its faces for a stretch in the plane, is up to 0.16 C/m² in size, with the film's normal along a. With that normal, e₃₁,f is −0.16 C/m² for a stretch along (x, y, z) = (0.00, 0.71, 0.71), against +0.16 for one across that. Of the −0.16, +0.51 comes from the electrons with the atoms held, and −0.67 from the atoms' shifts, to which the vibration at 447 cm⁻¹ (62% P and 38% S, by kinetic energy) gives −0.35. The harvesting figure e₃₁,f²/ε is up to 0.3 GPa, with the normal along a, where the film's relative permittivity is 10.8.", "In size, the largest longitudinal d is 1.7 pC/N, along (x, y, z) = (0.58, 0.58, 0.58). The largest voltage coefficient g of a plate with electrodes on its faces, which is d over the free crystal's permittivity, both along its normal, is 17.6 mV m/N, along (x, y, z) = (0.58, 0.58, 0.58). The largest shear coefficient of any cut is 3.1 pC/N in size, with the field along a, and the shear in the plane normal to the field. The crystal isn't polar, so an equal pressure on all sides gives no polarisation.", "The electrons' and the atoms' parts largely cancel, so e and the figures that follow from it are rough.", "The remaining notes are on the crystal's structure and ground state.", "The crystal lies 6 meV per atom above another structure of this formula, a measured one (COD 8104123) in space group Pmn2_1."]}, "run_times": {"this_property": ["r²SCAN DFPT Γ-point phonons, permittivity and Born charges with their ground state (8 atoms, 144 k-points, further k-points of its own for the field's response): 47 s on 16 vCPUs (AMD EPYC).", "r²SCAN single point with Berry-phase polarisation, 5 runs (8 atoms, 7×7×7 k-mesh): 32 to 60 s each on 4 vCPUs (AMD EPYC), summing to 3.9 min.", "Together these used 28 vCPU-minutes."]}}